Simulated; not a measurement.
{"formula": "BaCo8P4", "space_group": "I4/m", "property": "electric field gradients and quadrupole couplings", "method": {"name": "r²SCAN", "program": "dft", "known_error": "In our tests on 74 crystals, none a known magnet or with a U, 83 quadrupole couplings lay typically 10% from the measured ones, but small ones can be far off, and in four salts with nearly degenerate d orbitals Fe's Mössbauer splittings were mostly 1.6 to 3 times too large."}, "notes": ["The gradients are for atoms at rest. Vzz is the tensor's principal value of largest size. A coupling is the size of eQVzz/h, for the isotope's tabulated quadrupole moment Q (Stone, IAEA, INDC(NDS)-0833, 2021). A site's number counts its element's sites in the structure's order.", "The gradients are those of the magnetic state, whose order, uneven filling of the orbitals or slight distortion can give a site a gradient or an asymmetry that the structure's symmetry forbids. Where it makes a site's atoms differ, the largest is given. An NQR line leaves out the hyperfine field of that order, which would split it.", "The remaining notes are on the crystal's structure and ground state.", "r²SCAN puts the magnetic metals Cr, Fe and Co too low in energy beside many of their compounds, so one that has been made can seem unstable, most of all where that element is among its competing phases.", "r²SCAN can give a metal moments that are too large, or that the real one lacks, and can choose the wrong order."], "caution": "Some of these results are doubtful; see the notes after them.", "values": {"sites": {"Ba": {"Vzz_1e21_V_per_m2": 13.0, "asymmetry": 0.0, "isotope": "137Ba", "quadrupole_coupling_size_MHz": 74.4, "highest_NQR_line_MHz": 37.2}, "Co1": {"Vzz_1e21_V_per_m2": -3.55, "asymmetry": 0.7, "Vzz_axis": "at right angles to c (along its bonds to Co and P)", "isotope": "59Co", "quadrupole_coupling_size_MHz": 36.0, "highest_NQR_line_MHz": 7.32}, "Co2": {"Vzz_1e21_V_per_m2": 2.07, "asymmetry": 0.97, "Vzz_axis": "at right angles to c", "isotope": "59Co", "quadrupole_coupling_size_MHz": 21.0, "highest_NQR_line_MHz": 4.06}, "P": {"Vzz_1e21_V_per_m2": -3.21, "asymmetry": 0.35}}}, "structure": {"cell": {"a": 9.766, "c": 3.605}, "sites": [["Ba", "2a", 0, 0, 0], ["Co", "8h", 0.0109, 0.3765, 0], ["Co", "8h", 0.2337, 0.6556, 0], ["P", "8h", 0.2291, 0.4203, 0]], "relaxed_in": "r²SCAN", "starting_structure": "a calculated one from the Open Quantum Materials Database"}, "ground_state": {"method": "r²SCAN", "program": "dft", "energy_above_hull_meV_per_atom": 78, "magnetic_order": "antiferromagnetic", "kind_of_order_is_decided_in_this_method": false}, "notes_on_the_results": {"notes": ["By Löwdin's projections, Co1's d orbitals hold 7.93 electrons, and dxy + dx²−y² − (dxz + dyz)/2 − dz² is −0.05, with z along the axis of Vzz; Co2's d orbitals hold 7.97 electrons, and dxy + dx²−y² − (dxz + dyz)/2 − dz² is −0.04, with z along the axis of Vzz. These counts move charge from anions to cations, so they compare only between sites with like neighbours, and to about 0.03 electron. A positive imbalance makes Vzz more positive, but uneven p orbitals, which aren't counted, often outweigh it.", "At Ba and P, a coarser mesh of k-points may change the gradient by up to a quarter, or by 0.04 × 10²¹ V/m² where it is small.", "Where the asymmetry is near 1, Vzz's sign and axis say little.", "The remaining notes are on the crystal's structure and ground state.", "The magnetic order is undecided, since the lowest states are too close to rank with confidence."]}, "run_times": {"this_property": ["r²SCAN single point with electric field gradients, 2 runs (26 atoms, spin-polarised): 78 s (144 k-points) and 2.0 min (288 k-points) on 16 vCPUs (AMD EPYC).", "r²SCAN single point (26 atoms, 324 k-points, spin-polarised): 3.2 min on 16 vCPUs (AMD EPYC).", "Together these used 1.7 vCPU-hours."]}}